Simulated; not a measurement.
{"series": "Core levels after adsorption of N2H4 on monoclinic HfO₂(-111)", "what_changes": "how the surface is ended", "about": "These values are gathered from the members' own records, and the series may have further members that aren't given here. A pair of members is compared in the methods that have both. The methods disagree on it if two put it in opposite orders, each by more than any stated margin, and it's otherwise too close to tell if one is within that margin. Signs are counted likewise. A percentage is null where the mean size is within the margin. Agreement between methods doesn't show that they're right.", "quantities": [{"quantity": "N 1s binding energy from the clean face's vacuum level, in eV", "methods_and_checks": ["Plane-wave PAW DFT in VASP 6.6.1, as the difference of total energies with and without a core hole, corrected on a surface for the hole's periodic images. Each functional takes the same structure, which r²SCAN+rVV10 in our DFT code relaxed, mostly from a learned potential's proposal. Each element's binding energies are tied to one measured line, so the functionals' agreement on their size shows little, and it's their changes between members that test them. The runs have a frozen core, and on our test molecules r²SCAN's 2p shifts of Al, Si, P and S were on average 6 to 7% larger than all-electron PySCF's, by up to 0.6 eV, and some metals' were off by as large a share or more. A small shift whose initial- and final-state parts nearly cancel can be off by a larger one. A member with unlike atoms of an element gives the sort that its note names. Unless the quantity names an element, that atom can be of another element from one member to the next, as the one that binds comes first. Outside metals each face has its own zero, its vacuum level, so a change of binding energy between faces includes that of their potentials, and spectra wouldn't show it as it stands. Members can differ in their site and coverage, and their own records have the known errors."], "members": [{"member": "bare monoclinic HfO₂(-111)", "note": "1s of N in N2H4, bonded to 2 H and N, and to Hf of the surface; the mean of 1 at 406.53 and 1 at 407.08 in r²SCAN; its sort is unchecked against measurements", "r²SCAN": 406.81, "HSE06": 406.89, "PBEsol": 406.77}, {"member": "fluorinated monoclinic HfO₂(-111), with 18.3 F per nm²", "note": "1s of N in N2H4, bonded to 2 H and N, and to Hf of the surface; its sort is unchecked against measurements", "r²SCAN": 407.82, "HSE06": 407.94, "PBEsol": 407.74}, {"member": "hydroxylated monoclinic HfO₂(-111), with 2.3 terminal OH and 2.3 bridging OH per nm²", "note": "1s of N in N2H4, bonded to 2 H and N, and to Hf of the surface; its sort is unchecked against measurements", "r²SCAN": 405.63, "HSE06": 405.7, "PBEsol": 405.6}], "agreement": {"margin": 0.1, "all methods": {"on_each_member's_sign": {"agree": 3, "disagree": 0}, "on_each_pair's_order": {"agree": 3, "disagree": 0}}, "HSE06 against r²SCAN": {"on_each_member's_sign": {"agree": 3, "disagree": 0}, "on_each_pair's_order": {"agree": 3, "disagree": 0}, "mean_difference": 0.09, "mean_absolute_difference_as_percent_of_the_mean_size": 0.0, "mean_absolute_difference_in_changes_between_members_as_percent_of_their_mean_size": 2.3}, "PBEsol against r²SCAN": {"on_each_member's_sign": {"agree": 3, "disagree": 0}, "on_each_pair's_order": {"agree": 3, "disagree": 0}, "mean_difference": -0.05, "mean_absolute_difference_as_percent_of_the_mean_size": 0.0, "mean_absolute_difference_in_changes_between_members_as_percent_of_their_mean_size": 2.3}}}, {"quantity": "shift from free N2H4's N bonded to 2 H and N, in eV", "methods_and_checks": ["Plane-wave PAW DFT in VASP 6.6.1, as the difference of total energies with and without a core hole, corrected on a surface for the hole's periodic images. Each functional takes the same structure, which r²SCAN+rVV10 in our DFT code relaxed, mostly from a learned potential's proposal. Each element's binding energies are tied to one measured line, so the functionals' agreement on their size shows little, and it's their changes between members that test them. The runs have a frozen core, and on our test molecules r²SCAN's 2p shifts of Al, Si, P and S were on average 6 to 7% larger than all-electron PySCF's, by up to 0.6 eV, and some metals' were off by as large a share or more. A small shift whose initial- and final-state parts nearly cancel can be off by a larger one. A member with unlike atoms of an element gives the sort that its note names. Unless the quantity names an element, that atom can be of another element from one member to the next, as the one that binds comes first. Outside metals each face has its own zero, its vacuum level, so a change of binding energy between faces includes that of their potentials, and spectra wouldn't show it as it stands. Members can differ in their site and coverage, and their own records have the known errors."], "members": [{"member": "bare monoclinic HfO₂(-111)", "note": "1s of N in N2H4, bonded to 2 H and N, and to Hf of the surface; the mean of 1 at 0.57 and 1 at 1.13 in r²SCAN; counted from free N2H4's N bonded to 2 H and N; its sort is unchecked against measurements", "r²SCAN": 0.85, "HSE06": 0.9, "PBEsol": 0.76}, {"member": "fluorinated monoclinic HfO₂(-111), with 18.3 F per nm²", "note": "1s of N in N2H4, bonded to 2 H and N, and to Hf of the surface; counted from free N2H4's N bonded to 2 H and N; its sort is unchecked against measurements", "r²SCAN": 1.86, "HSE06": 1.94, "PBEsol": 1.74}, {"member": "hydroxylated monoclinic HfO₂(-111), with 2.3 terminal OH and 2.3 bridging OH per nm²", "note": "1s of N in N2H4, bonded to 2 H and N, and to Hf of the surface; counted from free N2H4's N bonded to 2 H and N; its sort is unchecked against measurements", "r²SCAN": -0.33, "HSE06": -0.3, "PBEsol": -0.4}], "agreement": {"margin": 0.1, "all methods": {"on_each_member's_sign": {"agree": 3, "disagree": 0}, "on_each_pair's_order": {"agree": 3, "disagree": 0}}, "HSE06 against r²SCAN": {"on_each_member's_sign": {"agree": 3, "disagree": 0}, "on_each_pair's_order": {"agree": 3, "disagree": 0}, "mean_difference": 0.0533, "mean_absolute_difference_as_percent_of_the_mean_size": 5.3, "mean_absolute_difference_in_changes_between_members_as_percent_of_their_mean_size": 2.3}, "PBEsol against r²SCAN": {"on_each_member's_sign": {"agree": 3, "disagree": 0}, "on_each_pair's_order": {"agree": 3, "disagree": 0}, "mean_difference": -0.0933, "mean_absolute_difference_as_percent_of_the_mean_size": 9.2, "mean_absolute_difference_in_changes_between_members_as_percent_of_their_mean_size": 2.3}}}, {"quantity": "shift from the substrate's own line, of a surface atom that the species has changed, in eV", "methods_and_checks": ["Plane-wave PAW DFT in VASP 6.6.1, as the difference of total energies with and without a core hole, corrected on a surface for the hole's periodic images. Each functional takes the same structure, which r²SCAN+rVV10 in our DFT code relaxed, mostly from a learned potential's proposal. Each element's binding energies are tied to one measured line, so the functionals' agreement on their size shows little, and it's their changes between members that test them. The runs have a frozen core, and on our test molecules r²SCAN's 2p shifts of Al, Si, P and S were on average 6 to 7% larger than all-electron PySCF's, by up to 0.6 eV, and some metals' were off by as large a share or more. A small shift whose initial- and final-state parts nearly cancel can be off by a larger one. A member with unlike atoms of an element gives the sort that its note names. Unless the quantity names an element, that atom can be of another element from one member to the next, as the one that binds comes first. Outside metals each face has its own zero, its vacuum level, so a change of binding energy between faces includes that of their potentials, and spectra wouldn't show it as it stands. Members can differ in their site and coverage, and their own records have the known errors."], "members": [{"member": "bare monoclinic HfO₂(-111)", "note": "4f7/2 of surface Hf bonded to 6 O, and to N of the species; its sort is unchecked against measurements", "r²SCAN": 0.09, "HSE06": 0.11, "PBEsol": 0.07}, {"member": "fluorinated monoclinic HfO₂(-111), with 18.3 F per nm²", "note": "4f7/2 of surface Hf bonded to 3 O and 4 F, and to N of the species; its sort is unchecked against measurements", "r²SCAN": 0.88, "HSE06": 0.91, "PBEsol": 0.83}, {"member": "hydroxylated monoclinic HfO₂(-111), with 2.3 terminal OH and 2.3 bridging OH per nm²", "note": "4f7/2 of surface Hf bonded to 6 O, and to N of the species; its sort is unchecked against measurements", "r²SCAN": 0.06, "HSE06": 0.07, "PBEsol": 0.06}], "agreement": {"margin": 0.1, "all methods": {"on_each_member's_sign": {"agree": 1, "disagree": 0, "too_close_to_tell": 2}, "on_each_pair's_order": {"agree": 2, "disagree": 0, "too_close_to_tell": 1}}, "HSE06 against r²SCAN": {"on_each_member's_sign": {"agree": 1, "disagree": 0, "too_close_to_tell": 2}, "on_each_pair's_order": {"agree": 2, "disagree": 0, "too_close_to_tell": 1}, "mean_difference": 0.02, "mean_absolute_difference_as_percent_of_the_mean_size": 5.8, "mean_absolute_difference_in_changes_between_members_as_percent_of_their_mean_size": 2.4}, "PBEsol against r²SCAN": {"on_each_member's_sign": {"agree": 1, "disagree": 0, "too_close_to_tell": 2}, "on_each_pair's_order": {"agree": 2, "disagree": 0, "too_close_to_tell": 1}, "mean_difference": -0.0233, "mean_absolute_difference_as_percent_of_the_mean_size": 6.8, "mean_absolute_difference_in_changes_between_members_as_percent_of_their_mean_size": 6.1}}}]}